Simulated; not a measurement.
{"formula": "Y10Ge3Sb3", "space_group": "P-62m", "property": "Bader charges", "method": {"name": "r²SCAN, with Bader's analysis of an all-electron density by linearised augmented plane waves (LAPW), on the structure that was relaxed by PAW", "program": "The DFT code, after a first analysis in the DFT code", "known_error": "LAPW is used since a first analysis by PAW showed a very flat density between the atoms. There a small change of the density can create, remove or multiply the electrons outside the atoms, and the DFT code warns that even a small error or strain can change an atom's charge by over 1 e. We give no figure for LAPW's own error, and these values are for one functional, one volume and one k-mesh, and for its default basis. A larger basis can still change or remove a faint maximum."}, "notes": ["Sites are numbered by element in the order of the structure's list, and are given only where an element's atoms differ by 0.05 e or more.", "A Bader charge is not an oxidation state: in a salt it's usually smaller, and in an alloy it also counts how the atoms share the space.", "Our own script averages the atoms' charges, and gives any maximum of the density on a bond between two like atoms of a non-metal or metalloid to those atoms.", "Electrons between the atoms, as in an electride, count as an atom's unless the density has a maximum there.", "The values leave out spin–orbit coupling."], "values": {"mean_charges_e": {"Y": 1.37, "Ge": -2.28, "Sb": -2.12}, "charges_of_unlike_sites_e": {"Y1": 1.4, "Y2": 1.29, "Y3": 1.4}, "mean_basin_volumes_Å3": {"Y": 19.2, "Ge": 36.0, "Sb": 39.1}, "electrons_outside_the_atoms_per_formula_unit": 0.46}, "structure": {"cell": {"a": 8.741, "c": 6.398}, "sites": [["Y", "3f", 0.2449, 0, 0], ["Y", "3g", 0.7561, 0, 0.5], ["Y", "4h", "1/3", "2/3", 0.243], ["Ge", "3f", 0.6124, 0, 0], ["Sb", "3g", 0.3929, 0, 0.5]], "relaxed_in": "r²SCAN", "starting_structure": "a calculated one from the Alexandria database"}, "ground_state": {"method": "r²SCAN", "program": "dft", "energy_above_hull_meV_per_atom": 28, "magnetic_order": "none"}, "notes_on_the_results": {"notes": ["The density has maxima away from the nuclei, whose 0.46 electrons per formula unit belong to no atom.", "Those maxima are faint: on the way to a nearby nucleus the density falls by at most 0.08%. The charges of a formula unit's atoms add up to the electrons outside the atoms, and so depend on them too.", "Without the faint maxima, the charge of one of Y's sites would be about 0.15 e lower, by a rough estimate that shares each maximum equally among its nearest atoms.", "A run by PAW on the same build, with a cutoff of 700 eV, has 0.47 electrons per formula unit outside the atoms, and the same charges within 0.01 e."]}, "run_times": {"this_property": ["r²SCAN single point with Bader charges (16 atoms, 288 k-points): 50 s on 4 vCPUs (AMD EPYC).", "r²SCAN all-electron LAPW single point with Bader charges (16 atoms, 288 k-points): 4.8 min on 4 vCPUs (Intel Xeon).", "r²SCAN single point with Bader charges (16 atoms, 288 k-points, 700 eV cutoff): 96 s on 4 vCPUs (Intel Xeon).", "Together these used 29 vCPU-minutes."]}}